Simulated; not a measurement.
{"material": "amorphous SiO₂/largely crystalline HfO₂ with an oxide layer of 75% Ga and 25% Ge", "family": "dipole layers between amorphous silica and largely crystalline hafnia", "design": {"dopant": "Ge", "codopant": "Ga", "share": 75}, "added_cations_1e14_per_cm2": {"Ga": 5.44, "Ge": 1.81}, "method": "Learned potentials made this structure. NEP89 quenched the two films, and PET-MAD relaxed them, and then, with every mass set to 25 u, melted the middle of the stack at 5000 K, held it at 3200 K for 4.5 ps, cooled it to 1400 K in 9 ps and then to 100 K, and relaxed it. r²SCAN at 500 eV (PAW, Γ point, dipole correction) then relaxed it for up to 12 steps, towards 0.12 eV/Å. Atoms tagged 0 stayed where the potentials put them, and those tagged 2 moved as one body. The undoped stacks' and crystalline oxides' values were calculated beforehand in the DFT code, with the same PAW files. A threshold shift is the vacuum step of a blank, which is the same stack with a layer of HfO₂, less this stack's.", "check_against_measurements": "This method missed its check: for six elements, differences between mean shifts were 0.32 V off, where 0.25 was allowed and predicting no change gives 0.44. That supports a large change's direction, and not its size. The other quantities are unchecked. No measured shift was compared for Ga. No measured shift was compared for Ge.", "limits": "There is no silicon channel, gate metal or fixed charge, and the layer was put at the interface by hand. The potentials have no explicit long-range electrostatics. PET-MAD's energies favour large dipoles more than r²SCAN's do, so it probably exaggerates differences between layers. The slab's free faces can set its gap. The melt's height is fixed by an assumed volume for each oxide, which the added thickness mostly repeats.", "note": "This is one small glass. Its step scatters from glass to glass by 0.6 to 1.2 V, depending on the layer, so only the mean of many is a prediction. A state's shares are as the DFT code divides it among the atoms, and another division would give other shares.", "zero_of_the_shifts": "The blank only adds HfO₂ to HfO₂, which should shift nothing, yet its vacuum step lies 0.26 ± 0.05 V from that of the stack with no layer, for an unknown cause. So the zero of these shifts is unsure by about that much, and those from the blank were mostly more negative than the measured ones.", "threshold_shift_of_all_cells_V": {"mean": 0.175, "standard_error": 0.072, "cells": 128, "mean_from_the_stack_with_no_layer": 0.44}, "r2SCAN": {"vacuum_step_hafnia_less_silica_eV": -0.705, "slab_gap_eV": 3.738, "highest_filled_state_shares": {"O": 0.95, "Si": 0.0, "Hf": 0.05, "Ga": 0.0, "Ge": 0.0}, "lowest_empty_state_shares": {"O": 0.6, "Si": 0.02, "Hf": 0.12, "Ga": 0.18, "Ge": 0.08}, "threshold_shift_V": -0.271, "largest_force_left_eV_per_angstrom": 0.107, "dopants": {"Ga": {"effective_coordination_number": 4.06, "oxygen_bond_angstrom": 1.858, "share_of_its_oxygens_on_Si": 0.2, "share_of_its_oxygens_on_Hf": 0.75}, "Ge": {"effective_coordination_number": 3.99, "oxygen_bond_angstrom": 1.741, "share_of_its_oxygens_on_Si": 0.43, "share_of_its_oxygens_on_Hf": 0.43}}, "Si_O_Si_bridges": 44, "oxygens_on_one_Si": 8, "O_O_bonds": 0}, "structure_from_the_learned_potentials": {"cell_angstrom": [10.5, 10.5, 29.0], "elements": "O O O O O O Si O Si Si Si O O O O O Si Si Si O O O O O O Si Si Si O O O Si O O O O Si O O O O Si O O O O Si Si O O Si Si O O Si O O O O O Si Si Si Si O O O Si O O O Si O O Hf O O Hf O Hf O O O Hf O Hf O O O O Hf O Hf Hf Hf Hf O O O O O O Hf O O O Hf O Hf O O O O Hf O O Hf Hf O O O Hf O O Hf O Hf O O O Hf Hf O O O Hf Hf O O O O Hf O O O O O O O Ga O Ge Ga Ga O O O O Ga O Ga O Ga O Ge", "tags": "101110011011010001010010011000100001011110010000100011110011111001010101211122122221221112212111211211222111121122221212211221122111221221112221111111111111111111111", "positions_angstrom": [[7.901, 2.522, 10.062], [5.072, 6.774, 6.566], [5.765, 5.63, 9.796], [7.955, 4.384, 11.834], [1.11, 8.302, 12.17], [7.881, 7.636, 6.229], [1.552, 8.604, 6.572], [5.729, 8.034, 10.845], [4.162, 5.441, 9.824], [4.148, 9.952, 6.404], [8.754, 9.978, 11.415], [3.501, 6.679, 10.586], [2.979, 3.093, 6.474], [4.605, 0.178, 12.895], [3.766, 5.393, 8.296], [9.77, 1.144, 8.661], [4.413, 2.364, 6.705], [4.202, 7.883, 11.392], [8.202, 1.289, 9.065], [3.669, 4.15, 10.638], [1.189, 4.68, 8.055], [5.832, 3.13, 6.397], [1.996, 0.364, 12.332], [2.469, 7.542, 7.436], [9.342, 5.638, 5.508], [0.023, 7.459, 11.294], [3.496, 0.996, 12.026], [9.357, 4.074, 5.955], [6.7, 7.83, 8.421], [0.802, 9.751, 7.435], [0.787, 6.83, 9.985], [0.252, 5.694, 8.916], [4.373, 0.968, 5.857], [9.897, 6.681, 7.916], [2.63, 5.498, 5.973], [7.989, 6.562, 10.33], [3.447, 0.871, 8.858], [9.872, 0.456, 12.101], [0.901, 9.896, 10.034], [5.754, 2.899, 11.442], [9.85, 6.207, 12.065], [7.42, 2.819, 6.677], [1.883, 1.278, 8.675], [3.446, 2.496, 12.609], [0.444, 3.66, 5.867], [4.423, 2.023, 8.293], [1.805, 4.212, 6.598], [0.62, 0.262, 8.674], [7.597, 9.787, 12.583], [3.784, 10.035, 7.997], [9.432, 7.019, 6.376], [6.34, 7.835, 6.843], [3.257, 9.129, 10.975], [9.801, 4.753, 9.86], [6.559, 7.053, 9.838], [4.774, 4.754, 13.037], [8.34, 2.939, 5.269], [7.462, 1.465, 7.61], [4.163, 7.643, 12.958], [3.788, 0.972, 10.449], [4.415, 3.613, 11.959], [8.872, 5.406, 11.028], [5.19, 4.818, 14.603], [3.541, 6.37, 7.021], [8.438, 3.956, 7.353], [7.976, 0.002, 10.052], [2.795, 9.296, 5.699], [7.352, 2.926, 11.529], [5.598, 9.187, 6.279], [9.366, 8.553, 11.011], [0.24, 7.899, 5.832], [1.746, 9.549, 11.354], [7.804, 3.023, 21.713], [1.037, 0.071, 15.089], [1.556, 6.464, 19.712], [2.052, 7.898, 15.594], [7.804, 10.024, 21.714], [3.966, 1.27, 22.21], [1.274, 1.571, 19.454], [1.3, 6.518, 23.305], [7.848, 1.272, 23.67], [10.332, 6.52, 21.912], [10.332, 3.02, 21.914], [5.936, 3.958, 19.161], [2.595, 4.769, 23.682], [1.301, 3.018, 23.306], [5.88, 8.597, 18.305], [9.107, 0.563, 14.719], [9.778, 8.036, 15.869], [7.848, 4.771, 23.669], [6.555, 3.018, 23.3], [10.35, 6.456, 18.469], [9.218, 4.77, 22.198], [2.903, 2.901, 19.478], [2.433, 9.812, 16.276], [8.188, 10.259, 19.507], [0.154, 1.269, 23.726], [9.174, 4.663, 20.076], [9.714, 5.209, 15.811], [5.408, 1.268, 23.731], [4.862, 2.483, 18.325], [3.704, 0.98, 15.643], [1.301, 10.018, 23.306], [0.154, 4.77, 23.728], [2.554, 6.522, 21.724], [1.323, 4.311, 19.635], [7.864, 5.035, 16.404], [3.689, 1.078, 20.159], [9.834, 9.902, 16.289], [10.33, 10.019, 21.915], [8.486, 10.285, 17.594], [0.904, 9.731, 17.62], [5.079, 10.019, 21.918], [6.555, 6.518, 23.299], [2.595, 1.272, 23.683], [5.408, 8.268, 23.731], [4.912, 9.979, 19.322], [9.218, 1.269, 22.198], [3.336, 10.221, 18.054], [2.553, 3.024, 21.723], [7.805, 6.523, 21.713], [8.474, 6.456, 19.494], [6.519, 5.86, 19.642], [2.596, 8.271, 23.68], [3.967, 8.269, 22.209], [4.951, 3.409, 15.314], [0.546, 6.678, 16.559], [5.408, 4.769, 23.731], [7.847, 8.27, 23.668], [1.073, 8.34, 20.01], [1.95, 10.056, 19.642], [10.244, 3.007, 19.259], [0.154, 8.268, 23.728], [5.079, 3.019, 21.918], [4.291, 9.068, 15.343], [6.555, 10.018, 23.3], [9.218, 8.269, 22.198], [3.737, 8.584, 20.129], [4.076, 4.477, 20.062], [8.784, 8.336, 20.047], [5.079, 6.518, 21.917], [3.966, 4.768, 22.21], [2.553, 10.025, 21.724], [10.29, 3.001, 17.331], [6.478, 0.613, 19.587], [1.669, 5.122, 15.816], [9.231, 1.355, 20.043], [6.456, 0.504, 14.967], [7.432, 3.778, 17.848], [3.546, 7.493, 14.592], [7.716, 2.096, 12.864], [4.836, 0.067, 14.611], [5.844, 6.843, 18.187], [0.457, 3.674, 15.738], [0.492, 2.785, 14.184], [6.711, 5.27, 14.837], [4.18, 5.934, 15.315], [2.757, 3.398, 17.39], [3.228, 5.197, 16.921], [7.688, 6.626, 17.533], [4.178, 2.475, 16.624], [5.039, 5.271, 17.647], [0.215, 1.085, 13.683], [2.421, 6.546, 17.946], [7.687, 0.598, 13.724]]}, "structure_after_r2SCAN": {"cell_angstrom": [10.5, 10.5, 29.0], "elements": "O O O O O O Si O Si Si Si O O O O O Si Si Si O O O O O O Si Si Si O O O Si O O O O Si O O O O Si O O O O Si Si O O Si Si O O Si O O O O O Si Si Si Si O O O Si O O O Si O O Hf O O Hf O Hf O O O Hf O Hf O O O O Hf O Hf Hf Hf Hf O O O O O O Hf O O O Hf O Hf O O O O Hf O O Hf Hf O O O Hf O O Hf O Hf O O O Hf Hf O O O Hf Hf O O O O Hf O O O O O O O Ga O Ge Ga Ga O O O O Ga O Ga O Ga O Ge", "tags": "101110011011010001010010011000100001011110010000100011110011111001010101211122122221221112212111211211222111121122221212211221122111221221112221111111111111111111111", "positions_angstrom": [[7.917, 2.49, 10.091], [5.072, 6.774, 6.566], [5.781, 5.571, 9.753], [7.967, 4.336, 11.843], [1.076, 8.268, 12.158], [7.881, 7.636, 6.229], [1.552, 8.604, 6.572], [5.696, 7.966, 10.815], [4.183, 5.353, 9.814], [4.148, 9.952, 6.404], [8.719, 9.928, 11.364], [3.501, 6.534, 10.637], [2.979, 3.093, 6.474], [4.579, 0.06, 12.85], [3.766, 5.393, 8.296], [9.77, 1.144, 8.661], [4.413, 2.364, 6.705], [4.176, 7.796, 11.369], [8.202, 1.289, 9.065], [3.715, 4.008, 10.541], [1.189, 4.68, 8.055], [5.832, 3.13, 6.397], [1.988, 0.273, 12.291], [2.469, 7.542, 7.436], [9.342, 5.638, 5.508], [-0.002, 7.426, 11.285], [3.48, 0.906, 12.008], [9.357, 4.074, 5.955], [6.7, 7.83, 8.421], [0.802, 9.751, 7.435], [0.792, 6.814, 9.984], [0.252, 5.694, 8.916], [4.373, 0.968, 5.857], [9.897, 6.681, 7.916], [2.63, 5.498, 5.973], [7.97, 6.52, 10.333], [3.447, 0.871, 8.858], [9.834, 0.391, 12.049], [0.884, 9.864, 10.006], [5.77, 2.796, 11.464], [9.839, 6.171, 12.058], [7.42, 2.819, 6.677], [1.883, 1.278, 8.675], [3.426, 2.408, 12.566], [0.444, 3.66, 5.867], [4.423, 2.023, 8.293], [1.805, 4.212, 6.598], [0.62, 0.262, 8.674], [7.54, 9.744, 12.505], [3.784, 10.035, 7.997], [9.432, 7.019, 6.376], [6.34, 7.835, 6.843], [3.221, 9.012, 10.891], [9.792, 4.745, 9.842], [6.549, 7.007, 9.817], [4.717, 4.684, 12.952], [8.34, 2.939, 5.269], [7.462, 1.465, 7.61], [4.149, 7.607, 12.936], [3.803, 0.888, 10.435], [4.402, 3.506, 11.906], [8.86, 5.369, 11.024], [5.142, 4.649, 14.522], [3.541, 6.37, 7.021], [8.438, 3.956, 7.353], [7.964, -0.036, 9.994], [2.795, 9.296, 5.699], [7.364, 2.875, 11.563], [5.598, 9.187, 6.279], [9.338, 8.504, 10.966], [0.24, 7.899, 5.832], [1.737, 9.475, 11.307], [7.759, 2.709, 21.59], [0.984, -0.171, 14.978], [1.515, 6.17, 19.614], [2.008, 7.683, 15.51], [7.759, 9.71, 21.59], [3.921, 0.955, 22.087], [1.243, 1.279, 19.338], [1.255, 6.204, 23.182], [7.803, 0.957, 23.547], [10.287, 6.206, 21.788], [10.286, 2.706, 21.79], [5.909, 3.634, 19.062], [2.55, 4.455, 23.558], [1.256, 2.704, 23.182], [5.933, 8.287, 18.287], [9.061, 0.407, 14.677], [9.722, 7.79, 15.768], [7.802, 4.457, 23.545], [6.51, 2.704, 23.177], [10.308, 6.168, 18.37], [9.173, 4.455, 22.074], [2.861, 2.609, 19.353], [2.377, 9.593, 16.182], [8.117, 9.946, 19.386], [0.109, 0.955, 23.603], [9.12, 4.348, 19.949], [9.686, 4.946, 15.752], [5.363, 0.954, 23.608], [4.795, 2.201, 18.195], [3.629, 0.776, 15.549], [1.256, 9.704, 23.183], [0.109, 4.456, 23.604], [2.509, 6.208, 21.601], [1.281, 4.014, 19.52], [7.828, 4.72, 16.281], [3.652, 0.776, 20.036], [9.78, 9.653, 16.193], [10.285, 9.704, 21.791], [8.41, 9.997, 17.472], [0.845, 9.486, 17.51], [5.034, 9.705, 21.795], [6.51, 6.204, 23.176], [2.55, 0.958, 23.559], [5.362, 7.954, 23.608], [4.868, 9.678, 19.22], [9.173, 0.955, 22.075], [3.304, 9.899, 17.948], [2.508, 2.709, 21.599], [7.76, 6.208, 21.59], [8.437, 6.15, 19.377], [6.483, 5.519, 19.525], [2.55, 7.957, 23.556], [3.922, 7.954, 22.085], [4.895, 3.2, 15.152], [0.492, 6.446, 16.464], [5.363, 4.454, 23.608], [7.802, 7.956, 23.544], [1.031, 8.048, 19.893], [1.902, 9.762, 19.528], [10.203, 2.696, 19.168], [0.108, 7.953, 23.604], [5.034, 2.704, 21.795], [4.276, 8.868, 15.299], [6.51, 9.703, 23.177], [9.173, 7.954, 22.074], [3.703, 8.268, 20.012], [4.044, 4.164, 19.949], [8.741, 8.027, 19.93], [5.034, 6.204, 21.793], [3.921, 4.454, 22.086], [2.508, 9.711, 21.6], [10.255, 2.709, 17.24], [6.427, 0.332, 19.488], [1.645, 4.915, 15.714], [9.189, 1.025, 19.917], [6.396, 0.376, 14.917], [7.349, 3.452, 17.696], [3.517, 7.301, 14.543], [7.732, 2.05, 12.904], [4.794, -0.135, 14.562], [5.813, 6.535, 18.088], [0.466, 3.447, 15.698], [0.516, 2.596, 14.128], [6.671, 5.069, 14.739], [4.148, 5.749, 15.254], [2.697, 3.164, 17.266], [3.179, 4.971, 16.838], [7.649, 6.294, 17.42], [4.135, 2.283, 16.492], [4.979, 4.98, 17.546], [0.184, 0.917, 13.647], [2.384, 6.313, 17.862], [7.642, 0.509, 13.696]]}, "run_times": ["melt and quench of 2 cells with the learned potential PET-MAD, 64 runs (165 atoms): 2,608 to 5,691 s each on 4 vCPUs (AMD EPYC, Intel Xeon).", "r²SCAN relaxation, 128 runs (165 atoms): 103 to 816 s each on 16 vCPUs (AMD EPYC, Intel Xeon).", "HSE06 single point, 4 runs (165 atoms): 396 to 759 s each on 16 vCPUs (AMD EPYC)."]}